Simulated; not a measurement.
{"step": "cyclo[CCH(O)CHCHCHCH]* → CHCHCHCHCCHO*", "face": "Ir(211)", "about": "Part of a network of reactions for the thermal atomic layer deposition of Ir on itself. The slab was cut from the crystal at rev-vdW-DF2's lattice (a = 3.859 Å), and is 8.5 Å thick, with its lowest 50% of atoms held. It has (111) terraces three atoms wide, between (100) steps. In rev-vdW-DF2's tests of this slab with Cl, CO and an adatom, a finer k-mesh than the energies' moved an energy of adsorption by up to 0.008 eV (0.4%), a wider cell (where the site was the same) by 0.009 eV (0.5%), and more held layers by 0.02 eV (1.2%), where the percentages are of those energies' mean size.", "method": "Plane-wave PAW DFT in our DFT code. rev-vdW-DF2 made the structures and vibrations, from starts that learned potentials proposed, and r²SCAN+rVV10, optB88-vdW and RPBE are single points on those structures. optB88-vdW is close kin to rev-vdW-DF2, so their agreement shows little, and RPBE has no dispersion, so it binds large fragments too weakly. A star marks what is adsorbed. Each fragment is alone in its cell on a clean face, where a film that grows is crowded and rough. Energies are electronic, with no zero-point energy unless they say so. The slab is Ir72, with its lowest 36 atoms held, in a cell of 1.09 nm² by 25 Å, with a dipole correction. Its k-mesh is 2×2 shifted for structures and 3×3 shifted for energies, which are extrapolated from a Gaussian smearing of 0.2 eV. Each energy had a search for lower electronic states. rev-vdW-DF2's also tested for a magnet, and the other methods have spin only where it found one. Wavenumbers are with the slab held still, so by the reduced mass the stretch of a bond to one of its atoms is too low, by up to about half where that atom is much the lighter. Reactants and products are each at their lowest found, and apart, from runs that aren't among those timed here. Atoms count as bonded within 1.22 times the sum of their covalent radii plus 0.1 Å, and hollows of different stacking aren't told apart.", "search": "The learned potential PET-MAD began 18 scans and 40 guesses with the bonds half made, and refined the lowest, which it also tried at 24 other places. Another learned potential climbed from 32 copies of the lowest tops. DFT tried 2 of the lowest paths, and a lower one may exist. Moves between sites and conformers are taken to be faster than the step. One calculator jumped between all these structures, which is the likely cause of any warning on its trajectory's energy.", "known_errors": ["Against 15 barriers of small molecules on Ru, Rh, Ir and NiAl, derived from measurements (three are those of functionals that match molecular beams, one of them RPBE), the mean absolute error was 0.41 eV (46% of the mean size) in rev-vdW-DF2, 0.50 (55%) in r²SCAN+rVV10, 0.35 (39%) in optB88-vdW and 0.16 (18%) in RPBE. On average rev-vdW-DF2 put the 7 from the gas 0.56 eV (77%) too low, the 5 splittings on the surface 0.29 eV (31%) too low and the 3 recombinations 0.28 eV (22%) too high. In rev-vdW-DF2, 29 differences between them of over 0.2 eV (0.87 on average) were 58% off, and 86% had the right sign. So rev-vdW-DF2 missed our pass mark (0.2 eV and 25%, with differences under 50% off and 85% right in sign). RPBE met it. Trends between faces are barely tested. No measured case had a halogen, a precursor or a large ligand, or was on Mo or a silicide.", "A random 162 steps were searched again on PET-MAD alone, about three times as hard and from another seed. In rev-vdW-DF2 its top was over 0.1 eV lower (about 14% of a typical barrier) in 24, and that much higher in 11. Only 10 of the lower ones were converged saddles that lead to the products, and those were at most 0.5 eV lower.", "As a test of the program alone, VASP made r²SCAN+rVV10 single points on the same structures for 1099 steps of smaller fragments without spin. Its barriers differed from our DFT code's by a mean 0.004 eV (0.6% of their mean size), and by at most 0.03."], "outcome": "The top is a saddle that was converged on DFT's forces, with a negative curvature along its mode. DFT relaxations from its two sides gave the structures before and after it. Those could stop at 0.05 eV/Å, so either may be a shelf and no true minimum.", "top_above_the_reactants_eV": {"rev-vdW-DF2": 0.56, "r²SCAN+rVV10": 0.68, "optB88-vdW": 0.5, "RPBE": 0.18, "range": "0.50 eV, 104% of their mean size (0.18 eV without RPBE)"}, "reaction_energy_eV": {"rev-vdW-DF2": -0.98, "r²SCAN+rVV10": -1.04, "optB88-vdW": -1.05, "RPBE": -1.36, "range": "0.38 eV, 34% of their mean size (0.07 eV without RPBE)", "signs": "agree"}, "rates": {"about": "By transition-state theory, at kT/h over the highest in free energy of the top and the two sides, with no tunnelling, diffusion or count of equivalent paths. Where two fragments meet, a constant is per site, and is to be multiplied by both coverages. The adsorbate's atoms vibrate harmonically on a rigid slab, with imaginary modes and those under 50 cm⁻¹ raised to that, which understates the entropy of what is loosely bound.", "°C": [200, 300, 400], "forward": {"rev-vdW-DF2_zero_point_change_to_the_top_eV": -0.06, "rev-vdW-DF2_prefactor_over_the_top_at_300_°C_per_s": "3.8e+13", "log10_rate_constant_per_s": {"rev-vdW-DF2": [8.1, 9.2, 9.9], "r²SCAN+rVV10": [6.9, 8.2, 9.1], "optB88-vdW": [8.8, 9.7, 10.4], "RPBE": [12.3, 12.6, 12.8], "range": [5.4, 4.4, 3.7], "range_without_RPBE": [1.9, 1.5, 1.3]}}, "backward": {"rev-vdW-DF2_zero_point_change_to_the_top_eV": -0.07, "rev-vdW-DF2_prefactor_over_the_top_at_300_°C_per_s": "5.9e+12", "log10_rate_constant_per_s": {"rev-vdW-DF2": [-3.0, -0.2, 1.7], "r²SCAN+rVV10": [-4.9, -1.7, 0.4], "optB88-vdW": [-3.1, -0.3, 1.7], "RPBE": [-3.0, -0.2, 1.8], "range": [1.9, 1.5, 1.4], "range_without_RPBE": [1.9, 1.5, 1.3]}}}, "in_rev-vdW-DF2": {"apart": {"cyclo[CCH(O)CHCHCHCH]*": "O to 1 Ir; C to 2 Ir; C to 1 Ir (×4)", "CHCHCHCHCCHO*": "C to 2 Ir (×2); C to 1 Ir (×3); O to 1 Ir"}, "along_the_path": {"before": {"eV_against_the_top_on_the_structures_mesh": -0.56, "parting_C2–C11_Å": 1.55, "bonded": "O to 1 Ir; C to 2 Ir; C to 1 Ir (×4)"}, "top": {"eV_against_the_top_on_the_structures_mesh": 0.0, "parting_C2–C11_Å": 2.05, "bonded": "O to 1 Ir; C to 2 Ir; C to 1 Ir (×4)"}, "after": {"eV_against_the_top_on_the_structures_mesh": -1.52, "parting_C2–C11_Å": 3.54, "bonded": "O to 1 Ir; C to 2 Ir (×2); C to 1 Ir (×3)"}}, "at_the_top": {"bonds_to_the_slab_Å": {"O1–Ir(s)": [2.04], "C4–Ir(s)": [2.11, 2.13], "C5–Ir(s)": [2.13], "C7–Ir(s)": [2.23], "C9–Ir(s)": [2.37], "C11–Ir(s)": [2.05]}, "own_bonds_Å": {"O1–C2": 1.32, "C2–C4": 1.48, "C4–C5": 1.5, "C5–C7": 1.5, "C7–C9": 1.44, "C9–C11": 1.43}, "bader_charge_e": -0.62, "bader_charges_e": {"O1": -1.01, "C2": 0.68, "C4": -0.21, "C5": -0.08, "C7": -0.08, "C9": -0.07, "C11": -0.17}, "work_function_eV": {"clean": 5.53, "with_it": 4.71}, "d_band_centre_of_the_bonded_atoms_when_clean_eV": -2.05, "largest_move_of_a_slab_atom_Å": 0.14, "wavenumbers_cm-1": "519i 127 145 200 272 307 346 387 402 462 487 540 575 602 715 765 813 843 882 903 923 970 998 1067 1111 1168 1193 1218 1293 1325 1352 2940 2979 3031 3047 3074", "structure_Å": "O1 0.00 0.00 2.03; C2 -1.25 0.33 2.26; H3 -1.55 0.26 3.32; C4 -2.27 0.17 1.19; C5 -3.69 0.59 1.38; H6 -4.38 -0.16 1.81; C7 -3.90 1.99 1.88; H8 -4.85 2.19 2.39; C9 -2.76 2.79 2.24; H10 -2.89 3.61 2.95; C11 -1.45 2.34 1.89; H12 -0.56 2.82 2.31; Ir(s) 0.62 -0.05 0.08; Ir(s) -1.88 -0.89 -0.59; Ir(s) -1.51 1.71 -0.05; Ir(s) -4.00 0.83 -0.71; Ir(s) -3.69 3.36 0.13"}}, "run_times": ["a search for a fragment's poses with the learned potential PET-MAD (84 atoms): 1,336 s on 16 vCPUs (Intel Xeon).", "a search for a step's saddles with the learned potential PET-MAD (84 atoms): 797 s on 16 vCPUs (AMD EPYC).", "rev-vdW-DF2 search for a saddle and its ends in our DFT code, with the learned potential PET-MAD choosing the steps (84 atoms): 743 s on 16 vCPUs (AMD EPYC).", "rev-vdW-DF2 relaxation of a slab in our DFT code (72 atoms): 37 s on 16 vCPUs (AMD EPYC).", "rev-vdW-DF2 single point on a slab in our DFT code, with a search for lower electronic states, 3 runs (72 to 84 atoms): 23 to 500 s each on 16 vCPUs (AMD EPYC).", "r²SCAN+rVV10 single point on a slab in our DFT code, with a search for lower electronic states, 2 runs (72 to 84 atoms): 120 to 181 s each on 16 vCPUs (AMD EPYC).", "optB88-vdW single point on a slab in our DFT code, with a search for lower electronic states, 2 runs (72 to 84 atoms): 48 to 77 s each on 16 vCPUs (AMD EPYC).", "RPBE single point on a slab in our DFT code, with a search for lower electronic states, 2 runs (72 to 84 atoms): 37 to 82 s each on 16 vCPUs (AMD EPYC, Intel Xeon).", "searches for saddles and their ends with a learned potential, and not DFT (84 atoms): 23 s on one shared H100.", "rev-vdW-DF2 force constants of an adsorbate by finite differences in our DFT code, 2 runs (84 atoms): 1,028 to 1,201 s each on 16 vCPUs (Intel Xeon)."]}